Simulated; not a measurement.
{"formula": "LiCa4B3N6", "space_group": "Im-3m", "property": "Bader charges", "method": {"name": "r²SCAN, with Bader's analysis of the density", "program": "our DFT code", "known_error": "In our tests on over 100 crystals, our DFT code's and VASP's mean charges of an element differed by 0.01 e in the median, and by about 0.3 e at most, in perchlorates, where our DFT code's match a calculation with all the electrons."}, "notes": ["A Bader charge is not an oxidation state: in a salt it's usually smaller, and in an alloy it also counts how the atoms share the space.", "Our own script averages the atoms' charges, and gives any maximum of the density on a bond between two like atoms of a non-metal or metalloid to those atoms.", "The remaining notes are on the crystal's structure and ground state.", "The gap in r²SCAN is typically 20 to 30% too narrow, by our tests."], "structure": {"cell": {"a": 7.085}, "sites": [["Li", "2a", 0, 0, 0], ["Ca", "8c", 0.25, 0.25, 0.25], ["B", "6b", 0, 0.5, 0.5], ["N", "12e", 0.312, 0, 0]], "relaxed_in": "r²SCAN", "starting_structure": "a measured one from the Crystallography Open Database"}, "values": {"mean_charges_e": {"Li": 0.9, "Ca": 1.54, "B": 2.09, "N": -2.22}, "mean_basin_volumes_Å3": {"Li": 3.0, "Ca": 12.5, "B": 3.4, "N": 19.1}}, "ground_state": {"method": "r²SCAN", "program": "our DFT code", "energy_above_hull_meV_per_atom": 0, "magnetic_order": "none"}, "run_times": {"this_property": ["Our DFT code, r²SCAN single point with Bader charges (14 atoms, 6×6×6 k-mesh): 8 s on 4 vCPUs (AMD EPYC)."]}}